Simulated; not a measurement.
{"what": "Modifying a surface, as before an etch: added HCl, on bare 4H-SiC(11-20)", "coverage": "16 HCl molecules in the cell, which is 14.9 per nm², or 8 for each (1×1) cell of the unreconstructed face", "series": "The coverage changes, through 1, 4, 8, 12 and 16 in the cell.", "method": "Plane-wave PAW DFT in our DFT code, with a smooth cutoff centred on 570 eV, a Γ-centred 3×3 mesh, a dipole correction, and Gaussian smearing of 0.02 eV, extrapolated to zero. Slabs and gases were relaxed in r²SCAN+rVV10. RPBE, rev-vdW-DF2 and HSE06 are single points on the r²SCAN+rVV10 structures and lattice, and of those only rev-vdW-DF2 has dispersion. The cell keeps the untreated lattice, so a modified layer can be strained. Energies have no zero-point, thermal or spin–orbit terms, and none is a barrier. Each slab's energy had a search for lower electronic states, spin-polarised ones included (a lighter one in HSE06). Each gas is the lowest of a few shapes, in each functional's own lowest spin, which needn't be the measured ground state.", "starting_surface": "C₅₆Si₅₆, over 107.2 Å². The slab was cut from the bulk crystal, with 7 atomic layers and a bare, relaxed back. The lowest 3 are held. The best arrangements from annealing with the learned potential PET-MAD-S were at most 0.01 eV lower in DFT.", "search": "Basin hopping with short anneals, on the learned potentials PET-MAD-XS and PET-MAD-S (1.6), which have no spin, tried 13,936 structures, with the added atoms on the surface, in its bonds and beneath it. From the lowest, 200 more were tried on another learned potential. The lowest structures at a neighbouring coverage (after a further search) and with other added elements were also tried here, first on a learned potential. The surface's own atoms could move, but none was added or lost. A structure didn't count if a molecule had come off (but for a hydride that hydrogen bonds hold), if two like added atoms had bonded, if one lay among the held atoms, or if it stood over 6 Å above the starting top. As that limit had refused lower structures here, a last search of 3,990 more, and then on the other potential, allowed 9 Å. DFT calculated 25 of them and relaxed 11, with PET-MAD-S choosing the optimiser's steps. The lowest in this cell needn't be the real surface's form, nor one that it can reach.", "known_errors": "This kind's check against measurements passed for structures, and missed for energies and levels. In r²SCAN+rVV10, 25 bond lengths of adatoms on metals, Si and Ge were off by a mean 1.3% (0.03 Å), and the commonest site was right in all 30 layers, though for I on Ni(100) the lowest structure was a rebuilt one, and not the measured overlayer. It overbound H, O, Cl and I on metals by a mean 12% of the bond to the free atom (0.41 eV in 14 cases, against a mark of 8%), and by 28% in the four with a halogen. On those 14, rev-vdW-DF2 erred by 12% and RPBE by 5%. They take the lowest calculated coverage, which can be below the measured one. In r²SCAN+rVV10, eight changes of a work function, ionisation energy or electron affinity were off by a mean 38% (0.51 eV, against a mark of 25%), and 11 of 12 measured signs were right. The largest error was 87% (2.6 eV), for O on diamond, where the search found a rebuilt layer that the real surface needn't have. No binding energy was checked on a semiconductor. Against nine measured enthalpies of reactions among main-group gases, the bare electronic energies were off by a mean 2% (0.16 eV) in r²SCAN+rVV10, 8% in RPBE, 5% in rev-vdW-DF2 and 2% in HSE06. Against four of tungsten's fluorides, which also lack spin–orbit coupling, r²SCAN+rVV10 overbound by a mean 7% (0.9 eV). Removal energies haven't been checked against measurements, and aren't etch rates. They can jump by several eV between coverages, with how well the hole heals. Of about 1,600 whose remaining atoms another calculation also reached, a fifth were over 10% lower with the rest in its lowest known form. RPBE's removal energies can be far below the others'. In one test each on Si, TiN and HfO₂, relaxing the slabs in RPBE at its own volume raised them by 1, 5 and 19% (up to 0.65 eV), which closed under a fifth of that difference. A second search, twice as hard and from another seed, ended over 0.05 eV a cell above or below the first in 3 of 78 plain overlayers, and in 33 of 76 rebuilt layers. Those 33 differed by a median 3% of the mean reaction energy (0.04 eV), and four by over 10%. On the same structures and one k-point, VASP differed from our DFT code by a mean 0.7% in both 173 reaction energies (0.01 eV) and 100 removal energies (0.03 eV). Lower structures can still have been missed. A rebuilt layer's shift of levels depends on the structure that its search ended in, which all the methods share. In 76 such layers a second search moved it by a mean 22% (0.24 eV) in r²SCAN+rVV10, and by up to 2 eV, with a change of sign. It moved 78 plain overlayers' shifts by a mean 4%, and seven of those by 0.05 to 0.5 eV.", "lowest_structure_in_r²SCAN+rVV10": "Back bonds broken in the cell: 14. Added atoms that lie beneath a neighbour: 0. Atoms other than H, N, O, S and halogens that lie over 1.2 Å from the starting places that they best match: 2 C (up to 4.6 Å; 2 lifted by over 1.5 Å, and at most 3.5) and 4 Si (up to 5.8 Å; 4 lifted by over 1.5 Å, and at most 5.2). Still whole: 0 of the 16 HCl. New bonds among the surface's own atoms: 6 C–Si.", "reaction_energies_eV (negative is downhill)": [{"reaction": "HCl(g) → HCl(surface, split or whole)", "mean_from_the_starting_surface": {"r²SCAN+rVV10": -2.1, "RPBE": -1.47, "rev-vdW-DF2": -1.95, "HSE06": -1.84}, "methods_on_its_sign": "they agree", "mean_from_12_to_16_in_the_cell": {"r²SCAN+rVV10": -0.89, "RPBE": -0.39, "rev-vdW-DF2": -0.8, "HSE06": -0.63}}], "taking_off_an_atom": {"about": "The energy to take one atom of the surface into the gas, alone or with ligands from within 5 Å. PET-MAD-S ranked up to 12 unlike atoms that have enough within that reach, mostly with only their own and the nearest others, and DFT relaxed what the easiest of those left behind. That had no further search, so each value is an upper bound on its reaction's energy in this cell. A lone atom was taken from a modified site. Bonds and moves are net changes, since a like atom can drop into the hole. Only these products were tried.", "from_this_surface": [{"leaves_as": "SiCl₃(g)", "its_unpaired_electrons_in_r²SCAN+rVV10": 1, "energy_eV": {"r²SCAN+rVV10": 3.9, "RPBE": 2.81, "rev-vdW-DF2": 3.91, "HSE06": 3.46}, "methods_on_the_sign": "they agree", "bonds_cut": {"C–Si": 1}, "its_ligands": "It had 3 of its 3 ligands already.", "atoms_tried": 2, "largest_move_of_the_rest_Å": 0.49}, {"leaves_as": "SiCl₄(g)", "its_unpaired_electrons_in_r²SCAN+rVV10": 0, "energy_eV": {"r²SCAN+rVV10": 2.61, "RPBE": 0.92, "rev-vdW-DF2": 2.4, "HSE06": 1.85}, "methods_on_the_sign": "they agree", "bonds_cut": {"C–Si": 1, "Si–Cl": 1}, "its_ligands": "It had 3 of its 4 ligands, and took 1 from other atoms.", "atoms_tried": 1, "largest_move_of_the_rest_Å": 3.3}], "from_the_starting_surface": [{"leaves_as": "Si(g)", "its_unpaired_electrons_in_r²SCAN+rVV10": 2, "energy_eV": {"r²SCAN+rVV10": 7.31, "RPBE": 6.17, "rev-vdW-DF2": 6.78, "HSE06": 7.17}, "methods_on_the_sign": "they agree", "bonds_cut": {"C–Si": 3}, "net_bonds_gained_by_the_rest": {"C–C": 2, "C–Si": -2}, "atoms_tried": 3, "largest_move_of_the_rest_Å": 2.42, "with_the_rest_in_its_lowest_known_form": {"about": "Another calculation reached a lower structure of the remaining atoms, by taking SiS off the surface with added S (1 in the cell). Getting there from this one may take several hops, which weren't calculated.", "energy_eV": {"r²SCAN+rVV10": 7.08, "RPBE": 5.91, "rev-vdW-DF2": 6.54, "HSE06": 6.98}}}], "gave_no_value": ["CCl₄"]}, "the_modified_layer": {"about": "All in r²SCAN+rVV10, as means over each group. For the surface's own atoms, two numbers are the values before and after the modification. Bonds are judged by distance. A back bond joins two of the starting surface's atoms, other than H and terminal groups, and counts as broken once it's 25% longer or another atom has gone into it. ICOHP (more negative for a stronger covalent bond, and not a bond energy) and the bond order ICOBI come from our DFT code's own, still provisional projection, and compare only between bonds of the same elements. Bader's charges are left out where their basins are in doubt. Löwdin's depend on the projection, and show only trends.", "added_atoms": [{"atoms": "16 Cl, bonded to 1 Si", "height_over_those_Å": 0.95, "Bader_charge_e": -0.77, "Löwdin_charge_e": -0.23, "Cl–Si": {"length_Å": 2.057, "range_Å": [2.03, 2.1], "ICOHP_eV": -7.34, "ICOBI": 0.86}}, {"atoms": "16 H, bonded to 1 C", "height_over_those_Å": 0.51, "Bader_charge_e": 0.07, "Löwdin_charge_e": 0.21, "H–C": {"length_Å": 1.088, "ICOHP_eV": -8.45, "ICOBI": 0.88}}], "lowest_and_highest_added_atom_over_the_starting_top_Å": [-0.75, 6.62], "mean_distance_to_the_nearest_like_added_atom_Å": {"H": 1.86, "Cl": 3.22}, "the_surface's_atoms": [{"atoms": "8 C, bonded to 1 H of the added atoms", "rise_Å": -0.02, "Bader_charge_e": [-2.82, -2.23], "change_of_Löwdin_charge_e": 0.07, "back_bonds_an_atom": {"before": 3.5, "kept": 2.8, "broken": 0.8, "new": {"Si": 0.2}}, "kept_back_bonds": {"to": "Si", "length_Å": [1.849, 1.863], "ICOHP_eV": [-7.71, -7.34], "ICOBI": [0.901, 0.841]}}, {"atoms": "2 C, bonded to 2 H of the added atoms", "rise_Å": 0.04, "Bader_charge_e": [-2.74, -1.57], "change_of_Löwdin_charge_e": 0.14, "back_bonds_an_atom": {"before": 3.0, "kept": 2.0, "broken": 1.0}, "kept_back_bonds": {"to": "Si", "length_Å": [1.807, 1.832], "ICOHP_eV": [-8.28, -7.68], "ICOBI": [0.957, 0.869]}}, {"atoms": "2 lifted C, bonded to 2 H of the added atoms", "rise_Å": 3.48, "Bader_charge_e": [-2.78, -1.5], "change_of_Löwdin_charge_e": 0.16, "back_bonds_an_atom": {"before": 3.0, "kept": 0.0, "broken": 3.0, "new": {"Si": 2.0}}}, {"atoms": "6 Si, bonded to 1 Cl of the added atoms", "rise_Å": 0.11, "Bader_charge_e": [2.79, 2.93], "change_of_Löwdin_charge_e": -0.02, "back_bonds_an_atom": {"before": 3.3, "kept": 3.0, "broken": 0.3}, "kept_back_bonds": {"to": "C", "length_Å": [1.827, 1.862], "ICOHP_eV": [-8.01, -7.25], "ICOBI": [0.953, 0.844]}}, {"atoms": "2 lifted Si, bonded to 2 Cl of the added atoms", "rise_Å": 2.11, "Bader_charge_e": [2.74, 2.93], "change_of_Löwdin_charge_e": 0.01, "back_bonds_an_atom": {"before": 3.0, "kept": 0.0, "broken": 3.0, "new": {"C": 2.0}}}, {"atoms": "2 lifted Si, bonded to 3 Cl of the added atoms", "rise_Å": 5.2, "Bader_charge_e": [2.76, 2.99], "change_of_Löwdin_charge_e": -0.02, "back_bonds_an_atom": {"before": 3.0, "kept": 0.0, "broken": 3.0, "new": {"C": 1.0}}}], "broken_back_bonds_in_the_cell": 14}, "levels_eV": {"about": "The edges are the highest filled and lowest empty levels on the mesh, from the vacuum over the top face. The whole slab's are often states of its untreated back, so the upper half's take only levels with a third or more of their weight above about the starting slab's middle, and can jump by 1 eV or more as a level crosses that share. They are a thin slab's, which may be surface states, and aren't the bulk's ionisation energy or electron affinity.", "edges": {"r²SCAN+rVV10": {"before": {"whole_slab": [-5.64, -4.63], "upper_half": [-5.64, -4.63]}, "after": {"whole_slab": [-6.41, -5.08], "upper_half": [-7.02, -3.58]}}, "HSE06": {"before": {"whole_slab": [-5.95, -4.39], "upper_half": [-5.95, -4.39]}, "after": {"whole_slab": [-6.86, -4.96], "upper_half": [-7.5, -3.48]}}}, "rise_of_the_vacuum_level_over_the_held_atoms'_potential": {"r²SCAN+rVV10": 0.61, "RPBE": 0.66, "rev-vdW-DF2": 0.55, "HSE06": 0.74}}, "other_structures": {"others_that_r²SCAN+rVV10_relaxed_to_within_0.01_to_0.2_eV_a_cell": 0, "some_with_other_sites_or_bonds (which needn't be the next lowest)": [{"r²SCAN+rVV10_energy_above_this_one_eV_a_cell": 1.09, "added_atoms": "16 Cl bonded to 1 Si; 14 H bonded to 1 C; 2 H bonded to 1 C, with at least one of those over 0.6 Å above it. Broken bonds of the surface's own: 10. New ones: 2."}]}, "structure": {"about": "Relaxed in r²SCAN+rVV10, in Cartesian Å, and without its 64 deepest atoms.", "cell": [[10.652, 0.0, 0.0], [0.0, 10.068, 0.0], [0.0, 0.0, 29.0]], "added": ["Cl 3.47 0.79 17.91", "Cl 8.80 0.79 17.91", "Cl 6.44 9.08 16.48", "Cl 1.11 9.08 16.48", "Cl 1.15 2.34 16.21", "Cl 6.47 2.34 16.21", "H 9.44 9.80 15.03", "H 4.11 9.80 15.03", "H 3.95 1.46 14.75", "H 9.28 1.46 14.75", "Cl 7.94 8.07 13.30", "Cl 2.61 8.07 13.30", "Cl 0.66 0.57 13.26", "Cl 5.98 0.57 13.26", "Cl 4.75 5.54 13.16", "Cl 10.07 5.54 13.16", "Cl 8.05 3.11 13.11", "Cl 2.72 3.11 13.11", "H 7.59 5.09 12.11", "H 2.26 5.09 12.11", "H 5.77 2.75 12.09", "H 0.44 2.75 12.09", "H 4.32 0.23 11.50", "H 9.65 0.23 11.50", "H 7.10 6.57 11.42", "H 1.77 6.57 11.42", "Cl 10.60 8.16 11.41", "Cl 5.28 8.16 11.41", "H 7.56 7.88 10.55", "H 2.24 7.88 10.55", "H 5.77 0.28 10.54", "H 0.44 0.28 10.54"], "others": ["Si 2.30 0.66 16.26", "Si 7.63 0.66 16.26", "C 3.40 0.52 14.77", "C 8.72 0.52 14.77", "Si 2.64 0.05 13.12", "Si 7.96 0.05 13.12", "C 8.63 0.61 11.44", "C 3.31 0.61 11.44", "Si 8.84 2.47 11.28", "Si 3.51 2.47 11.28", "Si 0.03 4.96 11.27", "Si 5.35 4.96 11.27", "C 7.10 5.51 11.23", "C 1.78 5.51 11.23", "C 5.24 3.10 11.20", "C 10.57 3.10 11.20", "Si 2.65 10.06 9.76", "Si 7.97 10.06 9.76", "C 2.65 3.13 9.75", "C 7.97 3.13 9.75", "C 9.77 5.64 9.75", "C 4.45 5.64 9.75", "Si 2.68 5.01 9.72", "Si 8.00 5.01 9.72", "Si 0.87 2.51 9.70", "Si 6.20 2.51 9.70", "Si 4.41 7.50 9.65", "Si 9.74 7.50 9.65", "C 2.72 8.21 9.63", "C 8.04 8.21 9.63", "C 0.92 0.64 9.63", "C 6.25 0.64 9.63", "C 3.56 0.62 8.22", "C 8.88 0.62 8.22", "Si 3.55 2.50 8.20", "Si 8.88 2.50 8.20", "Si 0.01 5.02 8.19", "Si 5.34 5.02 8.19", "C 1.79 5.64 8.18", "C 7.11 5.64 8.18", "C 0.01 8.16 8.17", "C 5.34 8.16 8.17", "Si 10.64 10.05 8.17", "Si 5.32 10.05 8.17", "C 10.65 3.15 8.17", "C 5.32 3.15 8.17", "Si 7.11 7.54 8.17", "Si 1.78 7.54 8.17"]}, "run_times": ["r²SCAN+rVV10 relaxation of the starting surface in our DFT code, with other functionals' single points (112 atoms): 855 s on 16 vCPUs (Intel Xeon).", "r²SCAN+rVV10 relaxations of a gas in our DFT code, with other functionals' single points, 4 runs (1 to 5 atoms): 71 to 470 s each on 8 vCPUs (AMD EPYC).", "relaxations with the treatment undone, on the learned potential PET-MAD-S (1.6): 21 s on 16 vCPUs (AMD EPYC 9755).", "r²SCAN+rVV10 relaxations of the surfaces that products leave behind, in our DFT code, with other functionals' single points, 3 runs (111 to 140 atoms): 1,885 to 4,092 s each on 16 vCPUs (AMD EPYC 9755, Intel Xeon).", "HSE06 single points in our DFT code, from r²SCAN+rVV10's states, 2 runs (112 to 144 atoms): 55 to 104 s each on one H100.", "basin hopping on the learned potentials PET-MAD-XS and PET-MAD-S (1.6), 4 runs (144 atoms): 2,968 to 4,834 s each on 16 vCPUs (AMD EPYC, Intel Xeon).", "random changes to structures, with no calculation, 2 runs: 7 to 9 s each on 4 vCPUs (AMD EPYC, Intel Xeon).", "relaxations with a learned potential, and not DFT, 5 runs (144 atoms): 1 to 43 s each on one shared H100.", "r²SCAN+rVV10 relaxations of a coverage's candidates in our DFT code, with other functionals' single points, 2 runs (144 atoms): 1,702 to 5,584 s each on 16 vCPUs (Intel Xeon, Intel Xeon 6975P-C)."]}